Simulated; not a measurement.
{"formula": "Sc3NiPd2Sn3", "space_group": "P-62m", "property": "orbital make-up of the electronic states", "method": {"name": "r²SCAN, with Löwdin's projections of the states", "program": "our DFT code", "known_error": "In our tests on 61 crystals, our DFT code and VASP agreed within 0.05 eV on a centre and 1 point on a share nine times in ten, but another choice of orbitals often changes a share by 10 to 60% of itself, and typically moves a centre by 0.1 eV, or by 0.3 for an early metal's d and 0.7 for a metal's p."}, "notes": ["Our DFT code projects the states on free atoms' orbitals, made orthogonal by Löwdin's method, and our own script averages over energy, so counts and shares are approximate.", "A shell's centre is the mean energy of the middle 80% of its filled states, over all its element's atoms, and its marks are the means around their 10% and 90% points. Its count includes its share of the bonds, so a formally empty shell has one too.", "Energies are from the Fermi level, and states are counted down to −12 eV, or −17 for Sc 3d, Sn 5s and Sn 5p. A shell may have gaps between its marks, so its centre is a mean and needn't be a level. Weight in a distant band can pull a mark far out, and the centre too.", "Densities of states are of both spins, and are converged to about 5%, except beside narrow peaks and in dips. Those at the Fermi level are averaged over about 0.1 eV, so beside a steep edge they take in its tail.", "The rest of the states lies in shells that aren't named, such as most elements' outer s, or in no orbital, as between the atoms. Most metals' empty p shells aren't projected on, so their neighbours' counts and shares take in part of that weight.", "The d shell of Sc is wide enough to take in part of the neighbours' states, so its weight in the filled states and at the Fermi level can be too high.", "These states are calculated without spin–orbit coupling, which would split Sn 5p."], "values": {"filled_shells": {"Sc 3d": {"electrons_per_atom": 1.8, "centre_eV": -2.32, "lower_mark_eV": -5.7, "upper_mark_eV": -0.4}, "Ni 3d": {"electrons_per_atom": 8.9, "centre_eV": -2.34, "lower_mark_eV": -3.5, "upper_mark_eV": -1.4}, "Pd 4d": {"electrons_per_atom": 9.3, "centre_eV": -3.76, "lower_mark_eV": -4.7, "upper_mark_eV": -2.5}, "Sn 5s": {"electrons_per_atom": 1.4, "centre_eV": -8.1, "lower_mark_eV": -10.1, "upper_mark_eV": -3.3}, "Sn 5p": {"electrons_per_atom": 3.1, "centre_eV": -3.35, "lower_mark_eV": -6.2, "upper_mark_eV": -1.0}}, "states_at_the_fermi_level_per_eV_per_atom": 0.26, "mean_states_per_eV_per_atom_in_ranges_from_the_fermi_level": {"−1.5 to 0 eV": 0.48, "−0.3 to 0 eV": 0.3, "0 to 0.3 eV": 0.31, "0 to 1.5 eV": 0.71}, "shares_at_the_fermi_level_percent": {"Sc 3d": 42, "Sn 5p": 18, "Ni 3d": 11, "Pd 4d": 8, "Sn 5s": 4, "the rest": 18}, "states_at_the_fermi_level_per_eV_per_atom_of_its_element": {"Sc 3d": 0.32, "Ni 3d": 0.25, "Pd 4d": 0.091, "Sn 5s": 0.033, "Sn 5p": 0.14}}, "structure": {"cell": {"a": 7.412, "c": 3.536}, "sites": [["Sc", "3f", 0.3911, 0, 0], ["Ni", "1a", 0, 0, 0], ["Pd", "2d", "1/3", "2/3", 0.5], ["Sn", "3g", 0.7374, 0, 0.5]], "relaxed_in": "r²SCAN", "starting_structure": "a calculated one from the Open Quantum Materials Database"}, "ground_state": {"method": "r²SCAN", "program": "our DFT code", "energy_above_hull_meV_per_atom": 0, "magnetic_order": "none"}, "notes_on_the_results": {"notes": ["Within 1.5 eV of the Fermi level the density of states, per eV and atom and averaged over about 0.1 eV, is highest (1.07) at the upper end of that range. Within 1.5 eV of the Fermi level it is lowest (0.26) at the Fermi level."]}, "run_times": {"this_property": ["Our DFT code, r²SCAN single point with density of states (9 atoms, 360 k-points, 1,900-point k-mesh for the density of states): 27 s on 16 vCPUs (AMD EPYC)."]}}